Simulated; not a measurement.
{"formula": "MoNi3", "space_group": "Pmmn", "property": "shifts of the vibrations at Γ with pressure", "method": {"name": "harmonic modes at Γ, from force constants by perturbation theory in r²SCAN, in cells with 2% less and more volume, with the shape and atoms relaxed", "program": "The DFT code, with our own scripts for the modes and their slopes", "known_error": "In our only test on a metal, Sb, the slope was nearly twice the measured one, while in 14 insulators without moments, half of 62 measured slopes, all under 10 cm⁻¹ per GPa, were met within 0.4."}, "notes": ["A Grüneisen parameter is −d ln ν/d ln V, and a slope is that times the frequency over the bulk modulus, both at zero pressure and 0 K.", "In our tests, two codes' Grüneisen parameters differed by up to 0.15 for lines above 170 cm⁻¹, and mostly by up to 0.4 for those from 90 to 150, and none under 90 was compared. For a line near 90 cm⁻¹ that pressure softens fast, they were −5.9 and −4.4.", "The k-points can move a metal's low modes far: in our tests a denser mesh raised one by half in one metal, and made a large imaginary one real in another."], "caution": "Some of these results are doubtful; see the notes after them.", "structure": {"origin_choice": 2, "cell": {"a": 4.198, "b": 4.972, "c": 4.422}, "sites": [["Mo", "2a", 0.25, 0.25, 0.1543], ["Ni", "2b", 0.25, 0.75, 0.1666], ["Ni", "4e", 0.25, -0.0014, 0.6596]], "relaxed_in": "r²SCAN", "starting_structure": "a measured one from the Crystallography Open Database"}, "values": {"highest_mode_slope_cm-1_per_GPa": 2.5, "highest_mode_gruneisen_parameter": 2.33, "least_gruneisen_parameter_of_modes_from_50_cm-1": 1.4, "modes": [{"frequency_cm-1": 142, "symmetry": "B3g", "allowed_in": "Raman", "gruneisen_parameter": 1.7, "slope_cm-1_per_GPa": 0.9, "kinetic_energy_and_motion": "Ni 61%, Mo 39%"}, {"frequency_cm-1": 143, "symmetry": "B2g", "allowed_in": "Raman", "gruneisen_parameter": 1.8, "slope_cm-1_per_GPa": 1.0, "kinetic_energy_and_motion": "Mo 69%, Ni 31%"}, {"frequency_cm-1": 154, "symmetry": "Ag", "allowed_in": "Raman", "gruneisen_parameter": 1.5, "slope_cm-1_per_GPa": 0.9, "kinetic_energy_and_motion": "Ni 59%, Mo 41%"}, {"frequency_cm-1": 155, "symmetry": "B3g", "allowed_in": "Raman", "gruneisen_parameter": 1.4, "slope_cm-1_per_GPa": 0.9, "kinetic_energy_and_motion": "Ni 67%, Mo 33%"}, {"frequency_cm-1": 172, "symmetry": "Au", "allowed_in": "neither Raman nor infrared", "gruneisen_parameter": 1.89, "slope_cm-1_per_GPa": 1.3, "kinetic_energy_and_motion": "Ni 100%"}, {"frequency_cm-1": 188, "symmetry": "Ag", "allowed_in": "Raman", "gruneisen_parameter": 1.94, "slope_cm-1_per_GPa": 1.4, "kinetic_energy_and_motion": "Ni 54%, Mo 46%"}, {"frequency_cm-1": 191, "symmetry": "B2g", "allowed_in": "Raman", "gruneisen_parameter": 1.81, "slope_cm-1_per_GPa": 1.4, "kinetic_energy_and_motion": "Ni 90%"}, {"frequency_cm-1": 194, "symmetry": "B2u", "allowed_in": "infrared", "gruneisen_parameter": 1.96, "slope_cm-1_per_GPa": 1.5, "kinetic_energy_and_motion": "Ni 95%"}, {"frequency_cm-1": 208, "symmetry": "B2u", "allowed_in": "infrared", "gruneisen_parameter": 1.76, "slope_cm-1_per_GPa": 1.4, "kinetic_energy_and_motion": "Ni 62%, Mo 38%"}, {"frequency_cm-1": 211, "symmetry": "B3u", "allowed_in": "infrared", "gruneisen_parameter": 2.4, "slope_cm-1_per_GPa": 2.0, "kinetic_energy_and_motion": "Ni 96%"}, {"frequency_cm-1": 224, "symmetry": "B3u", "allowed_in": "infrared", "gruneisen_parameter": 2.17, "slope_cm-1_per_GPa": 1.9, "kinetic_energy_and_motion": "Mo 61%, Ni 39%"}, {"frequency_cm-1": 227, "symmetry": "B1u", "allowed_in": "infrared", "gruneisen_parameter": 1.75, "slope_cm-1_per_GPa": 1.6, "kinetic_energy_and_motion": "Mo 51%, Ni 49%"}, {"frequency_cm-1": 234, "symmetry": "B3g", "allowed_in": "Raman", "gruneisen_parameter": 2.35, "slope_cm-1_per_GPa": 2.2, "kinetic_energy_and_motion": "Ni 91%"}, {"frequency_cm-1": 251, "symmetry": "B1g", "allowed_in": "Raman", "gruneisen_parameter": 2.13, "slope_cm-1_per_GPa": 2.1, "kinetic_energy_and_motion": "Ni 100%"}, {"frequency_cm-1": 253, "symmetry": "B1u", "allowed_in": "infrared", "gruneisen_parameter": 2.3, "slope_cm-1_per_GPa": 2.3, "kinetic_energy_and_motion": "Ni 90%"}, {"frequency_cm-1": 254, "symmetry": "B2u", "allowed_in": "infrared", "gruneisen_parameter": 2.47, "slope_cm-1_per_GPa": 2.5, "kinetic_energy_and_motion": "Ni 77%, Mo 23%"}, {"frequency_cm-1": 262, "symmetry": "Ag", "allowed_in": "Raman", "gruneisen_parameter": 2.05, "slope_cm-1_per_GPa": 2.1, "kinetic_energy_and_motion": "Ni 100%"}, {"frequency_cm-1": 262, "symmetry": "B3g", "allowed_in": "Raman", "gruneisen_parameter": 2.2, "slope_cm-1_per_GPa": 2.3, "kinetic_energy_and_motion": "Ni 81%, Mo 19%"}, {"frequency_cm-1": 272, "symmetry": "B2g", "allowed_in": "Raman", "gruneisen_parameter": 2.58, "slope_cm-1_per_GPa": 2.8, "kinetic_energy_and_motion": "Ni 79%, Mo 21%"}, {"frequency_cm-1": 274, "symmetry": "B1u", "allowed_in": "infrared", "gruneisen_parameter": 2.08, "slope_cm-1_per_GPa": 2.2, "kinetic_energy_and_motion": "Ni 97%"}, {"frequency_cm-1": 276, "symmetry": "Ag", "allowed_in": "Raman", "gruneisen_parameter": 2.33, "slope_cm-1_per_GPa": 2.5, "kinetic_energy_and_motion": "Ni 86%"}], "bulk_modulus_GPa": 255, "percent_change_of_axes_for_1_percent_of_volume": {"a": 0.35, "b": 0.33, "c": 0.32}}, "ground_state": {"method": "r²SCAN", "program": "dft", "energy_above_hull_meV_per_atom": 0, "magnetic_order": "none"}, "notes_on_the_results": {"notes": ["If it's really a metal, free electrons largely hide the infrared lines.", "A separate calculation of its harmonic spectrum, by frozen waves, found no imaginary mode at its own wavevectors.", "The remaining notes are on the crystal's structure and ground state.", "Learned potentials relaxed some other structures of this formula and put them higher, and DFT didn't calculate them, so one may still be lower."]}, "run_times": {"this_property": ["r²SCAN relaxation in a fixed cell, 6 runs (8 atoms, 896 k-points): from 11 s (3 steps) to 18 s (4 steps) on 16 vCPUs (AMD EPYC), summing to 87 s.", "r²SCAN DFPT Γ-point phonons with their ground state, 3 runs (8 atoms, 896 k-points): 12 to 15 min each on 16 vCPUs (AMD EPYC), summing to 39 min.", "Together these used 11 vCPU-hours."]}}